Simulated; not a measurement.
{"film": "amorphous In–Zn oxide (In:Zn = 1:2)", "defect": "an oxygen vacancy", "method": "Plane-wave PAW DFT in VASP 6.6.1, with the potentials In_d, Ga_d_GW, Zn, O and H, at 450 eV, in a periodic amorphous cell of about 72 metal atoms, made self-consistent at the one k-point (¼, ¼, ¼). Each run begins with a rough one in PBEsol, which in a charged cell gives a BRMIX warning, as it starts from neutral atoms. Every run is a single point at a structure that r²SCAN relaxed in our DFT code, in a cell that a learned potential had quenched. A defect's structure is a minimum from a search about one site. It needn't be the lowest there, nor its charge the stable one. The cell has one defect for about 100 O, and a uniform background cancels any charge. Its O are matched to the perfect film's by the least movement, which also names any vacant site, and a distance from the defect is from the nearest of that site and its H. r²SCAN and LAK are meta-GGAs, and HSE06 is a screened hybrid. A quadrupole coupling, as NMR sees it, is C_Q = eQV_zz/h, where V_zz is the largest principal value in size of the electric field gradient at the nucleus, with the atoms at rest and no spin. η is that tensor's asymmetry, from 0 to 1, and near 1 the sign of C_Q means little. Q is 2.85783 for ²H, −25.58 for ¹⁷O, 772 for ¹¹⁵In, 107 for ⁷¹Ga and 122 for ⁶⁷Zn, in mb (Pyykkö, Mol. Phys. 116, 1328, 2018), the last good to 8%. The cores are frozen, so their polarisation is left out. The atoms described are any H, any hydroxyl's O, the nearest metal to any H on metal and, where electrons are trapped, the nearby metal or pair of metals whose spheres gain most s electrons in r²SCAN. Beside an H, those must also match the metals that hold the electrons in our DFT code. If that leaves no O or no metal, the most changed one is added, which is that within 4 Å whose 1s level the defect moves most, up or down. In, Ga and Zn count as bonded to O within 2.65, 2.35 and 2.5 Å, and to H within 2.45, 2.2 and 2.25, and H to O within 1.3.", "film's_making": "The film is modelled by 7 cubic, periodic and stoichiometric cells of 156 atoms, with no surface and no hydrogen of their own. A learned potential cooled each from a melt, at 10 K/ps from 1,900 to 700 K, at no pressure. 1 more of this film's cells was dropped for beginning to crystallise. r²SCAN relaxed the cells to zero pressure, though a cube keeps a shear stress of about 1 GPa, and aged them: it put a vacancy (neutral, and +2) or a proton at each O, or a hydride beside each metal atom, relaxed, undid that and relaxed again, and kept any form that was over 0.04 eV lower with no O–O or metal–metal bond. A wider search can still find lower ones. A sputtered or ALD film isn't made so, and its structure may differ.", "known_errors": "Against PySCF's r²SCAN with all electrons in 11 small molecules, the gradients at In, Ga and Zn were on average 10 to 12% too small with the usual potentials, and 2 to 4% with semicore ones, which free the next s and p shells. With either they were about 4% too small at O, and 3% too large at H. In four cells of amorphous InGaZnO₄, semicore potentials raised In's by 10%, Ga's by 9% and Zn's by 4%. No value here is corrected for that. In five defects' cells with the usual potentials, a cutoff of 600 eV or four k-points moved an element's in r²SCAN by under 1% on average. No larger cell was tried, and no second code has repeated a film.", "lab_check": "Against seven measured couplings of Zn, Ga and O in crystalline oxides and hydroxides, r²SCAN's median miss was 20%, which misses our bar of 15%, LAK's 20% and HSE06's 18%. r²SCAN's were 20 to 26% too small at three Ga, 43% at the one Zn, and up to 17% too large at three O. With semicore potentials, which we tried afterwards, its median miss was 18%. We found none at In or H, or in a film.", "series": "Quadrupole couplings: oxygen vacancies in amorphous In–Zn oxide (In:Zn = 1:2)", "cell": {"name": "cell 4, site 146", "atoms_with_no_defect": "In24 Zn48 O84", "side_Å": 12.48, "film's_density_g/cm³": 6.17}, "charge": "0", "metals_about_the_vacant_site_in_the_perfect_film": "In2Zn", "atoms_within_4_Å_of_the_defect_or_described_below,_by_their_numbers_in_this_cell,_xyz_in_Å": "the vacant site: 0.00 0.00 0.00; Zn 66: 0.81 1.18 0.78; In 13: -1.40 0.78 -0.66; In 20: 0.22 -1.72 0.53; O 138: -1.52 -2.27 -0.53; O 127: 2.18 1.76 -0.52; O 92: 2.34 -1.62 -0.01; O 128: 1.69 0.64 2.42; O 153: -0.42 2.05 -2.27; O 136: -3.06 -0.13 0.74; O 115: 0.27 -1.89 2.64; In 17: 3.13 -0.01 -1.13; O 116: -2.38 -0.13 -2.33; O 145: 0.46 2.99 1.53; Zn 27: 1.58 2.14 -2.41; O 82: -2.49 2.59 -0.19; In 8: -1.70 -2.27 -2.60; Zn 32: -2.87 -0.61 2.55; Zn 70: -3.42 -1.93 -0.09; O 77: -0.22 -1.33 -3.69; O 142: 2.34 0.52 -3.15; O 74: 0.83 -3.84 0.49; Zn 51: 1.68 -1.29 -3.34", "nuclei": [{"nucleus": "¹⁷O of atom 92", "is": "the most changed O within 4 Å", "neighbours_(and_how_many_O_each_metal_has)": "Zn at 2.02 Å (4 O), In at 2.12 Å (5 O), Zn at 2.16 Å (5 O), In at 2.19 Å (4 O)", "from_the_defect_Å": 2.85, "in_the_perfect_film": "Zn at 1.98 Å (4 O), In at 2.10 Å (5 O), Zn at 2.12 Å (5 O), In at 2.23 Å (5 O)", "moved_from_there_Å": 0.13, "in_the_perfect_film_in_r²SCAN": {"C_Q_MHz": 2.35, "η": 0.94}, "C_Q_MHz": {"r²SCAN": 3.14, "LAK": 2.97, "HSE06": 3.32}, "η": {"r²SCAN": 0.11, "LAK": 0.15, "HSE06": 0.05}}, {"nucleus": "¹¹⁵In of atom 13", "is": "a metal with a share of the trapped electrons", "neighbours": "O at 2.14, 2.16, 2.27 and 2.35 Å; nearest metal Zn at 2.67 Å", "from_the_defect_Å": 1.74, "in_the_perfect_film": "O at 2.03, 2.09, 2.11, 2.21 and 2.28 Å; nearest metal Zn at 2.92 Å", "moved_from_there_Å": 0.31, "s_electrons_gained_in_r²SCAN": 0.09, "in_the_perfect_film_in_r²SCAN": {"C_Q_MHz": 124, "η": 0.68}, "C_Q_MHz": {"r²SCAN": -189, "LAK": -203, "HSE06": -201}, "η": {"r²SCAN": 0.28, "LAK": 0.27, "HSE06": 0.27}}], "other_atoms_within_4_Å": {"columns": "the atom (and its neighbours), its distance from the defect in Å, C_Q in MHz in the perfect film in r²SCAN, the same here in r²SCAN, LAK and HSE06, and η here in r²SCAN", "rows": ["Zn 66 (3 O, was 4 O) 1.63 18.9 -10.1 -9.9 -10.0 0.64", "In 20 (4 O, was 5 O) 1.81 -235 -109 -105 -118 0.74", "O 138 (In2Zn) 2.78 5.29 5.57 5.28 5.79 0.67", "O 127 (InZn3) 2.85 -1.40 -1.25 -1.22 -1.24 0.80", "O 128 (InZn3) 3.02 2.23 -2.36 -2.27 2.38 0.90", "O 153 (InZn3) 3.09 -2.80 -2.44 -2.33 -2.50 0.82", "O 136 (InZn3) 3.15 2.47 2.29 2.15 2.40 0.45", "O 115 (InZn3) 3.26 -2.55 -2.91 -2.74 -3.10 0.54", "In 17 (5 O) 3.33 100 128 126 137 0.49", "O 116 (In2Zn2) 3.34 1.94 1.66 1.64 1.71 0.89", "O 145 (InZn3) 3.39 2.88 3.13 2.95 3.28 0.83", "Zn 27 (4 O) 3.58 -18.0 -18.1 -18.2 -18.9 0.53", "O 82 (InZn3) 3.60 2.11 2.25 2.07 2.37 0.55", "In 8 (5 O) 3.85 225 197 196 210 0.45", "Zn 32 (3 O) 3.89 52.1 51.2 52.3 52.0 0.04", "Zn 70 (4 O) 3.92 17.9 16.5 16.8 16.6 0.66", "O 77 (In2Zn, was In2Zn2) 3.93 -3.17 4.19 4.00 4.34 0.84", "O 142 (In2Zn2) 3.96 3.14 3.35 3.20 3.52 0.57", "O 74 (In2Zn3) 3.96 2.63 2.03 1.98 2.10 0.53", "Zn 51 (4 O) 3.96 30.5 33.3 33.9 33.7 0.30"]}, "run_times": ["r²SCAN ground state, with core levels and field gradients, in VASP, 2 runs (155 to 156 atoms): 631 to 675 s each on 16 vCPUs (AMD EPYC).", "LAK ground state, with core levels and field gradients, in VASP (155 atoms): 721 s on 16 vCPUs (AMD EPYC).", "HSE06 ground state, with core levels and field gradients, in VASP (155 atoms): 1,609 s on 16 vCPUs (Intel Xeon)."]}